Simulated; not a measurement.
{"formula": "FeRh6Pd", "space_group": "P4/mmm", "property": "magnetic ground state among collinear orders", "method": {"name": "r²SCAN", "program": "dft", "known_error": "On metals of V to Ni other than oxides and halides in our tests, it told rightly whether a magnet has a net moment or is an antiferromagnet in 82 of 96, made strong magnets' net moments 14% too large on average, and gave moments to 13 of 22 that have no magnetic order. Its competing phases and elements may have used any of our builds. Put on one zero, their energies agreed within 0.13 meV per atom in nine of ten, but about one magnetic run in fifty ended in another state."}, "notes": ["The moments are spins alone, and a site's is that within a sphere whose radius is about 0.4 of its atom's shortest bond.", "A label such as Rh1 counts that element's sites, in the structure's order.", "r²SCAN puts the magnetic metals Cr, Fe and Co too low in energy beside many of their compounds, so one that has been made can seem unstable, most of all where that element is among its competing phases.", "Plain r²SCAN's moments in the antiferromagnetic metals that we tested were about right where the measured ones are large, but 1 to 2 μB too high where those are about 2 μB or less. Plain r²SCAN also gives moments, small or large, to many metals that have no magnetic order."], "caution": "Some of these results are doubtful; see the notes after them.", "values": {"magnetic_order": "antiferromagnetic", "kind_of_order_is_decided_in_this_method": true, "net_moment_μB_per_formula_unit": 0.0, "site_moments_μB": {"Fe": [3.38, -3.38], "Rh1": [0.31, -0.31], "Rh3": [0.28, -0.28]}, "list_of_orders": [{"order": "the ground state's order (spins opposed in none of the Fe–Fe pairs at 3.80 Å and all at 7.65 Å)", "energy_meV_per_magnetic_atom": -15.5}, {"order": "spins opposed in 1/4 of the Fe–Fe pairs at 3.80 Å and none at 7.65 Å", "energy_meV_per_magnetic_atom": -12.9}, {"order": "spins opposed in half of the Fe–Fe pairs at 3.80 Å and none at 7.65 Å", "energy_meV_per_magnetic_atom": -12.3}, {"order": "spins opposed in half of the Fe–Fe pairs at 3.80 Å and all at 7.65 Å", "energy_meV_per_magnetic_atom": -10.0}, {"order": "parallel spins", "energy_meV_per_magnetic_atom": 0}, {"order": "spins opposed in all of the Fe–Fe pairs at 3.80 Å and none at 7.65 Å", "energy_meV_per_magnetic_atom": 45}]}, "structure": {"cell": {"a": 3.8, "c": 7.622}, "sites": [["Fe", "1a", 0, 0, 0], ["Rh", "1c", 0.5, 0.5, 0], ["Rh", "1d", 0.5, 0.5, 0.5], ["Rh", "4i", 0, 0.5, 0.2435], ["Pd", "1b", 0, 0, 0.5]], "relaxed_in": "r²SCAN", "starting_structure": "a calculated one from the Alexandria database"}, "ground_state": {"method": "r²SCAN", "program": "dft", "energy_above_hull_meV_per_atom": 63}, "notes_on_the_results": {"notes": ["By their coarse meshes of k-points, the list's energies can be several meV off.", "Spins are parallel out to 7.60 Å, and opposed in all of the Fe–Fe pairs at 7.62 Å and in none at 8.50 Å. The spins form alternating (001) layers, 7.6 Å apart.", "This is the lowest state found from nine collinear starts. The list's distances and energies, per Fe, are from rougher runs with fewer k-points, on the structure relaxed from parallel spins. With the two compared states relaxed and with the full k-points, this state lies 26 meV per Fe below parallel spins. The list leaves out further states, from +103 up."]}}